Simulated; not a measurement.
{"material": "amorphous B₀.₈P₀.₂O₁.₇ on monolayer WS₂", "family": "amorphous insulators on monolayer channels", "design": {"channel": "WS2", "host": "B", "guest": "P", "share": 0.2, "nitrogen": 0}, "what": "one periodic stack of amorphous B₀.₈P₀.₂O₁.₇ and monolayer WS₂, with two interfaces", "formula": "W12B40H8O89P10S24", "method": "A stack is periodic, with one perfect trigonal prismatic sheet of 12 formula units between the two faces of a film of the insulator. The film was melted and quenched alone by the learned potential PET-MAD, with every mass set to 25 u, and four hydrogens on each face, which extra anions balance (two H₂O in an oxide). Restraints kept it within 21 Å, the anions apart, and each hydrogen on an anion near its face. That potential, with D3's dispersion, laid the sheet on the film and set the stack's height. Then r²SCAN+rVV10 relaxed its atoms for up to about eight steps at Γ, and r²SCAN at one other k-point lined up the sheet and the film's middle by the potentials at their atoms. The insulator's edges are medians over 6 cells of the glass alone, which PET-MAD quenched and r²SCAN relaxed. They are from PBE0 with 1/ε∞ of exact exchange, in one snapshot of PET-MAD's zero-point and 300 K vibrations. The sheet is cut from the 2H crystal, as r²SCAN+rVV10 relaxes that. Its edges are the free sheet's in HSE06, each moved as spin–orbit coupling moves r²SCAN's. The code is our DFT code, but for the crystal, the spin–orbit shifts and the glass's ε∞, which are VASP's.", "check_against_measurements": {"summary": "This method failed its check, against 20 barriers for holes by photoemission on MoS₂ and WS₂ of one or more layers. A change of insulator was 1.31 eV off (root mean square), where 0.5 was allowed and predicting no change gives 1.28. The values were 1.0 eV off, and the worst, one each of TiO₂ and ZnO, 2.5 eV. Three changes of channel on silica were 0.95 eV off, against 0.57. Six conduction edges by internal photoemission were from 0.4 eV too low to 1.4 eV too high. These figures are from before hydrogen was tethered to the anions in the melt. The channel's gap, which the barrier for electrons subtracts, is unchecked, as are the density, the permittivity and the bonds.", "properties": {}}, "caveats": ["The barriers rest on the dipoles of the film's faces, which the potential and the assumed amount of hydrogen set, and the standard errors leave that out. The potential feels no long-range field, and nothing keeps a film unpolarised. So a stack's barriers are for the film's middle, between faces whose own can differ by 2 eV. An insulator that is grown on a sheet may meet it quite differently, and its screening of the sheet's gap isn't included.", "A stack has a gap if r²SCAN gives it over 0.3 eV at its one k-point. The others are averaged in, and the mean is unsound if they are the majority.", "By our own rule, a cell is partly crystallised if its cations' strongest Bragg peak is over half a perfect crystal's. Glassy ones have 0.15 to 0.4 of it, and some lie between.", "The hybrid's gaps of these glasses can miss those of real films by about 2 eV either way. Silica's is 9.9 eV against a measured 8.9 (Afanas'ev and Stesmans, 2000).", "The quick quench leaves defects in some films, such as molecules of water, or silicon with under four anions."], "this_stack": {"electron_barrier_ev": 2.677, "hole_barrier_ev": 5.23, "r2scan_gap_at_one_k_point_ev": 2.491}, "mean_of_all_stacks": {"electron_barrier_ev": 3.756, "hole_barrier_ev": 4.152, "percent_with_a_gap": 62.5}, "partly_crystallised": false, "strongest_bragg_peak_of_the_cations": 0.165, "closest_pair_across_without_hydrogen": {"atoms": "S–O", "angstrom": 3.05}, "hydrogens_on_no_anion": 0, "oxygens_with_two_or_more_hydrogens": 2, "quench_ps": 14.1, "structure_from_learned_potential": {"lattice_angstrom": [[10.97, 0.0, 0.0], [-5.485, 9.5, 0.0], [0.0, 0.0, 28.001]], "sites_fractional": [["W", 0.1776, 0.6631, 0.0601], ["S", 0.8448, 0.3317, 0.0064], ["S", 0.8444, 0.3302, 0.1173], ["W", 0.3448, 0.9967, 0.0601], ["S", 0.0099, 0.6621, 0.0054], ["S", 0.0134, 0.6653, 0.1167], ["W", 0.1777, 0.163, 0.0606], ["S", 0.8448, 0.8299, 0.0049], ["S", 0.8446, 0.8294, 0.1162], ["W", 0.3445, 0.4965, 0.0603], ["S", 0.0111, 0.164, 0.005], ["S", 0.0114, 0.1633, 0.1165], ["W", 0.5119, 0.83, 0.0596], ["S", 0.1768, 0.4954, 0.0047], ["S", 0.1786, 0.4976, 0.1161], ["W", 0.5115, 0.3304, 0.0605], ["S", 0.1782, 0.9969, 0.0046], ["S", 0.1788, 0.9967, 0.1162], ["W", 0.6778, 0.6628, 0.0604], ["S", 0.3445, 0.3295, 0.0049], ["S", 0.3445, 0.3303, 0.1164], ["W", 0.8447, 0.9969, 0.0608], ["S", 0.5116, 0.6623, 0.0042], ["S", 0.5111, 0.6641, 0.1157], ["W", 0.6782, 0.1634, 0.061], ["S", 0.3448, 0.8303, 0.004], ["S", 0.3452, 0.8294, 0.1147], ["W", 0.845, 0.4975, 0.0618], ["S", 0.5126, 0.1643, 0.0047], ["S", 0.5106, 0.1633, 0.1161], ["W", 0.0121, 0.8301, 0.0606], ["S", 0.6794, 0.4965, 0.0051], ["S", 0.6771, 0.4971, 0.1167], ["W", 0.011, 0.33, 0.0611], ["S", 0.6796, 0.9983, 0.0049], ["S", 0.6766, 0.9957, 0.1163], ["B", 0.6332, 0.8933, 0.7878], ["O", 0.4989, 0.2188, 0.3312], ["O", 0.8508, 0.6239, 0.4792], ["O", 0.8838, 0.8335, 0.5649], ["O", 0.8654, 0.5883, 0.2161], ["B", 0.868, 0.5094, 0.7263], ["B", 0.068, 0.4829, 0.7161], ["O", 0.9982, 0.5378, 0.7404], ["B", 0.7769, 0.5313, 0.8044], ["B", 0.2794, 0.0647, 0.6533], ["B", 0.6063, 0.1373, 0.7459], ["O", 0.8081, 0.4038, 0.3266], ["O", 0.2857, 0.8105, 0.715], ["B", 0.7295, 0.7745, 0.7424], ["O", 0.2979, 0.2939, 0.2907], ["O", 0.3138, 0.948, 0.2926], ["O", 0.1829, 0.9142, 0.8574], ["B", 0.9274, 0.6005, 0.8776], ["O", 0.8696, 0.4948, 0.4085], ["O", 0.1966, 0.5853, 0.4838], ["P", 0.7867, 0.555, 0.4315], ["O", 0.7777, 0.2293, 0.5608], ["O", 0.4392, 0.2461, 0.8382], ["O", 0.0856, 0.9456, 0.787], ["O", 0.9444, 0.4817, 0.5088], ["B", 0.9047, 0.2571, 0.4223], ["O", 0.0193, 0.8457, 0.7095], ["O", 0.8152, 0.2394, 0.9062], ["P", 0.1536, 0.8833, 0.2971], ["O", 0.7749, 0.8045, 0.3357], ["O", 0.4842, 0.7365, 0.4999], ["O", 0.621, 0.7935, 0.7597], ["O", 0.8894, 0.3002, 0.3795], ["O", 0.3389, 0.1313, 0.5486], ["O", 0.6312, 0.4401, 0.4392], ["O", 0.096, 0.9771, 0.297], ["B", 0.9035, 0.4309, 0.3647], ["O", 0.143, 0.9779, 0.6406], ["O", 0.5176, 0.0088, 0.727], ["O", 0.9961, 0.7262, 0.9002], ["B", 0.4135, 0.9691, 0.2577], ["O", 0.5303, 0.6155, 0.6394], ["O", 0.3446, 0.0435, 0.6914], ["P", 0.564, 0.5539, 0.6855], ["B", 0.5349, 0.2928, 0.2893], ["O", 0.1013, 0.1706, 0.5266], ["B", 0.7114, 0.0013, 0.4313], ["O", 0.8617, 0.069, 0.7138], ["O", 0.1171, 0.7924, 0.3444], ["P", 0.1679, 0.6873, 0.3647], ["B", 0.0946, 0.0628, 0.4987], ["O", 0.5589, 0.0011, 0.9043], ["O", 0.8523, 0.8373, 0.7662], ["B", 0.4918, 0.7169, 0.6394], ["P", 0.2035, 0.7301, 0.4716], ["B", 0.5551, 0.1696, 0.3636], ["B", 0.7277, 0.892, 0.3517], ["O", 0.8319, 0.6297, 0.3226], ["O", 0.6167, 0.4615, 0.6609], ["P", 0.4824, 0.9126, 0.5871], ["O", 0.5582, 0.5792, 0.5288], ["O", 0.5119, 0.4256, 0.9051], ["O", 0.3133, 0.4023, 0.5224], ["O", 0.0215, 0.954, 0.9002], ["B", 0.9485, 0.6197, 0.5151], ["O", 0.3315, 0.0379, 0.7928], ["O", 0.0227, 0.3572, 0.4505], ["B", 0.4476, 0.4529, 0.5415], ["B", 0.7066, 0.4116, 0.6569], ["B", 0.9882, 0.878, 0.7524], ["O", 0.9435, 0.7512, 0.6335], ["O", 0.8312, 0.4651, 0.6801], ["P", 0.5617, 0.3739, 0.8662], ["B", 0.7893, 0.3435, 0.8965], ["B", 0.5504, 0.2922, 0.4414], ["O", 0.0928, 0.7653, 0.2558], ["O", 0.5701, 0.2069, 0.7784], ["O", 0.1431, 0.712, 0.42], ["O", 0.704, 0.6883, 0.7041], ["B", 0.3797, 0.953, 0.7111], ["B", 0.8571, 0.8595, 0.5194], ["O", 0.3122, 0.7277, 0.3529], ["O", 0.6634, 0.297, 0.6274], ["O", 0.7745, 0.5171, 0.7563], ["P", 0.7211, 0.2001, 0.6087], ["O", 0.5447, 0.0045, 0.2714], ["O", 0.0528, 0.5379, 0.3525], ["B", 0.0636, 0.8641, 0.8851], ["O", 0.5307, 0.9559, 0.5357], ["O", 0.5947, 0.0724, 0.3546], ["B", 0.9165, 0.7411, 0.5854], ["B", 0.1987, 0.9668, 0.8124], ["O", 0.2147, 0.0813, 0.4765], ["O", 0.3502, 0.8474, 0.4757], ["B", 0.3404, 0.1503, 0.5004], ["B", 0.7578, 0.4878, 0.3121], ["O", 0.6363, 0.981, 0.8156], ["O", 0.969, 0.9467, 0.4906], ["B", 0.3017, 0.7034, 0.6974], ["O", 0.4863, 0.2239, 0.2468], ["O", 0.5916, 0.9557, 0.455], ["B", 0.447, 0.1626, 0.8026], ["O", 0.747, 0.2171, 0.7315], ["O", 0.831, 0.2096, 0.6475], ["P", 0.8599, 0.1977, 0.7026], ["P", 0.0546, 0.4444, 0.4958], ["O", 0.2003, 0.5634, 0.6998], ["O", 0.6489, 0.4868, 0.8268], ["O", 0.8272, 0.1316, 0.4425], ["B", 0.971, 0.6759, 0.2367], ["O", 0.5681, 0.2093, 0.4107], ["O", 0.3372, 0.8651, 0.6014], ["O", 0.8911, 0.4816, 0.9031], ["B", 0.1749, 0.3118, 0.5289], ["O", 0.4664, 0.3719, 0.5739], ["B", 0.0353, 0.8597, 0.6611], ["O", 0.462, 0.244, 0.4787], ["O", 0.632, 0.4345, 0.2894], ["O", 0.7332, 0.9221, 0.3983], ["B", 0.6036, 0.0062, 0.3148], ["O", 0.5891, 0.0489, 0.6182], ["O", 0.0958, 0.7384, 0.5034], ["O", 0.7253, 0.8099, 0.5024], ["O", 0.4271, 0.7378, 0.6764], ["O", 0.7789, 0.6701, 0.4017], ["O", 0.6545, 0.3073, 0.8813], ["O", 0.4539, 0.4824, 0.7209], ["O", 0.091, 0.376, 0.5366], ["O", 0.899, 0.5942, 0.8293], ["O", 0.9143, 0.6318, 0.5618], ["O", 0.3581, 0.1901, 0.6301], ["O", 0.5327, 0.8025, 0.5999], ["O", 0.3673, 0.9353, 0.2123], ["B", 0.5013, 0.8725, 0.491], ["O", 0.6793, 0.9399, 0.3157], ["O", 0.0034, 0.3369, 0.7099], ["B", 0.5872, 0.7085, 0.5111], ["B", 0.7949, 0.7029, 0.3525], ["B", 0.3876, 0.2306, 0.5841], ["H", 0.2984, 0.3023, 0.2565], ["H", 0.2304, 0.1954, 0.2962], ["H", 0.5325, 0.2856, 0.2202], ["H", 0.4402, 0.943, 0.1913], ["H", 0.5697, 0.9809, 0.871], ["H", 0.4881, 0.0285, 0.904], ["H", 0.7272, 0.1472, 0.9052], ["H", 0.9413, 0.911, 0.9213]]}, "structure_after_r2scan": {"lattice_angstrom": [[10.97, 0.0, 0.0], [-5.485, 9.5, 0.0], [0.0, 0.0, 28.001]], "sites_fractional": [["W", 0.242, 0.662, 0.0645], ["S", 0.9103, 0.3306, 0.009], ["S", 0.9087, 0.3289, 0.1209], ["W", 0.4087, 0.9957, 0.0641], ["S", 0.0753, 0.6615, 0.0087], ["S", 0.0761, 0.6632, 0.1208], ["W", 0.242, 0.1624, 0.0643], ["S", 0.9082, 0.8286, 0.0088], ["S", 0.9089, 0.8286, 0.1204], ["W", 0.4089, 0.4958, 0.0644], ["S", 0.0753, 0.1629, 0.0084], ["S", 0.0757, 0.1621, 0.1207], ["W", 0.5764, 0.8291, 0.0639], ["S", 0.2418, 0.4954, 0.0085], ["S", 0.2426, 0.496, 0.1207], ["W", 0.5753, 0.3295, 0.0641], ["S", 0.2425, 0.996, 0.008], ["S", 0.242, 0.996, 0.12], ["W", 0.7414, 0.6616, 0.0644], ["S", 0.4082, 0.3292, 0.0084], ["S", 0.4088, 0.3289, 0.1205], ["W", 0.9089, 0.9961, 0.0645], ["S", 0.5753, 0.6616, 0.008], ["S", 0.5756, 0.6628, 0.1204], ["W", 0.7431, 0.1628, 0.0642], ["S", 0.4084, 0.8285, 0.0081], ["S", 0.41, 0.8287, 0.1196], ["W", 0.9088, 0.4959, 0.065], ["S", 0.5761, 0.1628, 0.0081], ["S", 0.5762, 0.163, 0.1198], ["W", 0.0761, 0.8292, 0.0643], ["S", 0.7427, 0.4957, 0.0083], ["S", 0.7411, 0.4953, 0.1206], ["W", 0.0757, 0.3292, 0.0649], ["S", 0.7432, 0.9963, 0.0081], ["S", 0.742, 0.9956, 0.1203], ["B", 0.6377, 0.9031, 0.7778], ["O", 0.4576, 0.1997, 0.3435], ["O", 0.804, 0.6228, 0.4865], ["O", 0.8369, 0.8522, 0.5662], ["O", 0.8789, 0.5552, 0.2332], ["B", 0.8569, 0.5017, 0.7238], ["B", 0.0557, 0.4765, 0.7114], ["O", 0.986, 0.5264, 0.7381], ["B", 0.7582, 0.501, 0.8031], ["B", 0.2821, 0.0769, 0.65], ["B", 0.5945, 0.1273, 0.739], ["O", 0.7571, 0.3946, 0.3389], ["O", 0.2752, 0.806, 0.7079], ["B", 0.7354, 0.7782, 0.7382], ["O", 0.326, 0.2786, 0.3005], ["O", 0.3122, 0.9424, 0.2906], ["O", 0.199, 0.8772, 0.8567], ["B", 0.917, 0.5606, 0.8759], ["O", 0.8428, 0.4998, 0.4188], ["O", 0.1323, 0.5855, 0.4721], ["P", 0.7525, 0.5582, 0.4371], ["O", 0.7822, 0.2214, 0.5522], ["O", 0.4228, 0.2118, 0.8356], ["O", 0.0652, 0.8788, 0.793], ["O", 0.9148, 0.5001, 0.5217], ["B", 0.8572, 0.2511, 0.4286], ["O", 0.042, 0.8825, 0.709], ["O", 0.7912, 0.2001, 0.9108], ["P", 0.1587, 0.9039, 0.2912], ["O", 0.785, 0.8272, 0.3401], ["O", 0.437, 0.7391, 0.5013], ["O", 0.6256, 0.8015, 0.7504], ["O", 0.8732, 0.3141, 0.3867], ["O", 0.3034, 0.1465, 0.5466], ["O", 0.5963, 0.4413, 0.4417], ["O", 0.1264, 0.0183, 0.2928], ["B", 0.8672, 0.4349, 0.3726], ["O", 0.1434, 0.0037, 0.6374], ["O", 0.51, 0.9994, 0.7184], ["O", 0.003, 0.686, 0.8966], ["B", 0.4298, 0.0152, 0.2576], ["O", 0.5769, 0.6757, 0.6343], ["O", 0.339, 0.0443, 0.6877], ["P", 0.5783, 0.575, 0.6746], ["B", 0.471, 0.2707, 0.3003], ["O", 0.056, 0.1929, 0.5243], ["B", 0.6623, 0.9887, 0.4288], ["O", 0.8453, 0.064, 0.704], ["O", 0.0931, 0.8009, 0.3353], ["P", 0.1296, 0.6967, 0.3645], ["B", 0.0504, 0.0818, 0.4986], ["O", 0.5565, 0.9533, 0.8975], ["O", 0.8559, 0.8444, 0.763], ["B", 0.5031, 0.7467, 0.6339], ["P", 0.1549, 0.7398, 0.4679], ["B", 0.5414, 0.17, 0.3702], ["B", 0.724, 0.9052, 0.3536], ["O", 0.781, 0.6178, 0.3248], ["O", 0.6345, 0.4928, 0.6449], ["P", 0.4696, 0.9358, 0.5838], ["O", 0.5245, 0.5904, 0.5271], ["O", 0.5087, 0.385, 0.9052], ["O", 0.2863, 0.4, 0.5162], ["O", 0.0499, 0.9215, 0.9039], ["B", 0.9138, 0.6373, 0.5206], ["O", 0.3169, 0.0078, 0.7872], ["O", 0.9512, 0.3345, 0.4664], ["B", 0.417, 0.4613, 0.5383], ["B", 0.7207, 0.4379, 0.6454], ["B", 0.9901, 0.8694, 0.7533], ["O", 0.9205, 0.7981, 0.6358], ["O", 0.8291, 0.4748, 0.6758], ["P", 0.5506, 0.337, 0.8633], ["B", 0.7724, 0.3043, 0.8953], ["B", 0.5246, 0.2926, 0.4425], ["O", 0.0834, 0.8014, 0.2466], ["O", 0.5517, 0.1887, 0.772], ["O", 0.1028, 0.7464, 0.4167], ["O", 0.7125, 0.6804, 0.7046], ["B", 0.3706, 0.9484, 0.7047], ["B", 0.8125, 0.8769, 0.5203], ["O", 0.2716, 0.7212, 0.3591], ["O", 0.6937, 0.3381, 0.6105], ["O", 0.7598, 0.4983, 0.7542], ["P", 0.7235, 0.216, 0.599], ["O", 0.5542, 0.0271, 0.274], ["O", 0.0067, 0.55, 0.3552], ["B", 0.0799, 0.8259, 0.8854], ["O", 0.4972, 0.9691, 0.5309], ["O", 0.5923, 0.0828, 0.3584], ["B", 0.8863, 0.7754, 0.5882], ["B", 0.1945, 0.9228, 0.8121], ["O", 0.1687, 0.0969, 0.4766], ["O", 0.3035, 0.8487, 0.4759], ["B", 0.2975, 0.1603, 0.4982], ["B", 0.7064, 0.4729, 0.3187], ["O", 0.6402, 0.9934, 0.8041], ["O", 0.9259, 0.9631, 0.4923], ["B", 0.2873, 0.6978, 0.6896], ["O", 0.4597, 0.1891, 0.258], ["O", 0.5365, 0.9431, 0.4491], ["B", 0.4304, 0.1343, 0.7982], ["O", 0.7344, 0.2148, 0.724], ["O", 0.8212, 0.2154, 0.6404], ["P", 0.8469, 0.1957, 0.6951], ["P", 0.0121, 0.4545, 0.5009], ["O", 0.1851, 0.5582, 0.6931], ["O", 0.628, 0.4536, 0.8236], ["O", 0.7767, 0.1176, 0.4409], ["B", 0.9753, 0.6739, 0.2402], ["O", 0.5695, 0.2196, 0.4168], ["O", 0.3281, 0.8825, 0.6034], ["O", 0.875, 0.4418, 0.9019], ["B", 0.1481, 0.3318, 0.5265], ["O", 0.437, 0.3859, 0.5729], ["B", 0.0333, 0.8944, 0.6607], ["O", 0.4162, 0.2341, 0.4727], ["O", 0.5797, 0.4135, 0.2969], ["O", 0.6871, 0.9034, 0.3996], ["B", 0.6112, 0.0283, 0.3168], ["O", 0.5751, 0.0828, 0.6101], ["O", 0.054, 0.7503, 0.5023], ["O", 0.6816, 0.824, 0.5019], ["O", 0.4074, 0.7239, 0.667], ["O", 0.7529, 0.6735, 0.4054], ["O", 0.647, 0.2709, 0.8716], ["O", 0.4506, 0.4897, 0.7016], ["O", 0.0916, 0.4204, 0.5389], ["O", 0.8782, 0.5556, 0.8286], ["O", 0.8934, 0.6675, 0.567], ["O", 0.3707, 0.2006, 0.627], ["O", 0.538, 0.8415, 0.5969], ["O", 0.3895, 0.9729, 0.2112], ["B", 0.4547, 0.8737, 0.4883], ["O", 0.6975, 0.9714, 0.3175], ["O", 0.992, 0.3309, 0.7036], ["B", 0.5459, 0.7178, 0.5103], ["B", 0.7725, 0.7064, 0.3557], ["B", 0.3694, 0.2438, 0.5818], ["H", 0.3223, 0.3308, 0.2733], ["H", 0.2443, 0.1803, 0.2974], ["H", 0.512, 0.2495, 0.2314], ["H", 0.467, 0.9867, 0.1916], ["H", 0.5666, 0.957, 0.8629], ["H", 0.4695, 0.9517, 0.904], ["H", 0.7055, 0.1064, 0.9077], ["H", 0.9715, 0.8821, 0.9259]]}, "definitions": "The barrier for holes is the channel's valence edge less the insulator's, and that for electrons is the insulator's conduction edge less the channel's. By our own rule, the glass's valence edge passes over one filled level for every 20 anions, which in oxides usually puts it 0.2 to 0.7 eV under the highest, and with nitrogen can put it further. Its conduction edge passes over up to as many empty levels that are spread over fewer than ten atoms.", "run_times": ["r²SCAN and HSE06 on the channel in our DFT code, 2 runs (3 to 12 atoms): 22 to 28 s each on 16 vCPUs (AMD EPYC, Intel Xeon).", "melt, quench and vibrations of the glass with PET-MAD, 6 runs (124 atoms): 1,064 to 1,942 s each on 4 vCPUs (Intel Xeon).", "r²SCAN relaxation of the glass in our DFT code, 6 runs (124 atoms): 402 to 714 s each on 16 vCPUs (AMD EPYC).", "levels of the glass in our DFT code, once with HSE06 and twice with dielectric-dependent PBE0, 6 runs (124 atoms): 261 to 465 s each on 16 vCPUs (AMD EPYC, Intel Xeon).", "melt and quench of the film with PET-MAD, 16 runs (147 atoms): 931 to 3,254 s each on 4 vCPUs (AMD EPYC, Intel Xeon).", "relaxation of the sheet on the film with PET-MAD and D3, 16 runs (183 atoms): 341 to 824 s each on 4 vCPUs (AMD EPYC, Intel Xeon).", "r²SCAN+rVV10 relaxation of the stack in our DFT code, 16 runs (183 atoms): 63 to 159 s each on 16 vCPUs (AMD EPYC)."]}